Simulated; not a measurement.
{"formula": "Ge", "crystal": "Ge", "space_group": "Fd-3m", "property": "how much a point defect lowers the lattice thermal conductivity", "of": {"defect": "Pt on Ge's site", "site": "8a (0.125, 0.125, 0.125)", "charge": -1, "unpaired_electrons": 1, "masses_amu": {"Pt": 195.1, "Ge": 72.6}, "1e20_per_cm3_as_percent_of_the_atoms": 0.23}, "method": {"programs": "VASP 6.6.1, with our own scripts for the relaxations and force constants", "steps": ["The defect's spin and starting structure were taken from a separate search of ours in VASP, among several structures. By that search's energies in r²SCAN, set against HSE06's band edges, this is its stable charge for Fermi levels from 0.48 to 0.76 eV above the valence-band top, in a gap of 0.76 eV.", "The aim was to relax it in r²SCAN in supercells of 64 and 216 sites, and in HSE06 and PBEsol in 64, in a uniform background charge, and to take its force constants from moving the nearby atoms by ±0.02 Å, for its scattering of phonons. The runs have a cutoff of 420 eV and one k-point, away from Γ, but for r²SCAN's relaxation in the small supercell, which has 4 symmetric ones."], "sites_in_the_supercells": {"small": 64, "large": 216}}, "no_result": "Relaxed in r²SCAN, in the small supercell with 4 symmetric k-points, its highest filled level lies only 0.07 eV below the lowest empty one of that spin. Its vibrations would then mix those levels, which force constants don't describe.", "structure": {"host": {"cell_in_Å": {"r²SCAN": {"a": 5.68}, "HSE06": {"a": 5.675}, "PBEsol": {"a": 5.701}}, "sites_in_r²SCAN": [["Ge", "8a", 0.125, 0.125, 0.125]], "origin_choice": 2, "starting_structure": "a measured one from the Crystallography Open Database"}}, "notes": ["VASP prints its BRMIX warning once in a charged cell's first, rough run, since that starts from neutral atoms' density. That one is harmless."], "run_times": ["r²SCAN relaxation in VASP (64 atoms): 1,382 s on 32 vCPUs (AMD EPYC)."]}